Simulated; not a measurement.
{"formula": "Zr5Ir6Zn", "space_group": "Immm", "property": "electric field gradients and quadrupole couplings", "method": {"name": "r²SCAN", "program": "dft", "known_error": "These runs use's own PAW data, which differ from the ground state's."}, "notes": ["The gradients are for atoms at rest. Vzz is the tensor's principal value of largest size. A coupling is the size of eQVzz/h, for the isotope's tabulated quadrupole moment Q (Stone, IAEA, INDC(NDS)-0833, 2021). A site's number counts its element's sites in the structure's order.", "Spin–orbit coupling is left out, which can move the gradients at and beside Ir. In our tests it moved some heavy elements' by next to nothing, and Bi's in Bi₂Se₃ by over half."], "caution": "Some of these results are doubtful; see the notes after them.", "structure": {"cell": {"a": 4.337, "b": 7.201, "c": 13.092}, "sites": [["Zr", "2a", 0, 0, 0], ["Zr", "4i", 0, 0, 0.34], ["Zr", "4j", 0.5, 0, 0.1638], ["Ir", "4h", 0, 0.2434, 0.5], ["Ir", "8l", 0, 0.257, 0.1669], ["Zn", "2d", 0.5, 0, 0.5]], "relaxed_in": "r²SCAN", "starting_structure": "a calculated one from the Alexandria database"}, "values": {"sites": {"Zr1": {"Vzz_1e21_V_per_m2": 3.05, "asymmetry": 0.12, "isotope": "91Zr", "quadrupole_coupling_size_MHz": 13.0, "highest_NQR_line_MHz": 3.89}, "Zr2": {"Vzz_1e21_V_per_m2": -3.09, "asymmetry": 0.06, "isotope": "91Zr", "quadrupole_coupling_size_MHz": 13.1, "highest_NQR_line_MHz": 3.94}, "Zr3": {"Vzz_1e21_V_per_m2": -4.39, "asymmetry": 0.42, "isotope": "91Zr", "quadrupole_coupling_size_MHz": 18.7, "highest_NQR_line_MHz": 5.42}, "Ir1": {"Vzz_1e21_V_per_m2": 2.46, "asymmetry": 0.44, "Vzz_axis": "along b", "isotope": "191Ir", "quadrupole_coupling_size_MHz": 48.5, "highest_NQR_line_MHz": 25.0}, "Ir2": {"Vzz_1e21_V_per_m2": 8.96, "asymmetry": 0.11, "Vzz_axis": "at 52° to its shortest bond (to Zr)", "isotope": "191Ir", "quadrupole_coupling_size_MHz": 177, "highest_NQR_line_MHz": 88.6}, "Zn": {"Vzz_1e21_V_per_m2": -0.75, "asymmetry": 0.3, "isotope": "67Zn", "quadrupole_coupling_size_MHz": 2.22, "highest_NQR_line_MHz": 0.655}}}, "ground_state": {"method": "r²SCAN", "program": "dft", "energy_above_hull_meV_per_atom": 79, "magnetic_order": "none"}, "notes_on_the_results": {"notes": ["By Löwdin's projections in the DFT code, Ir1's d orbitals hold 8.07 electrons, and dxy + dx²−y² − (dxz + dyz)/2 − dz² is −0.09, with z along the axis of Vzz; Ir2's d orbitals hold 8.04 electrons, and dxy + dx²−y² − (dxz + dyz)/2 − dz² is −0.08, with z along the axis of Vzz. These counts move charge from anions to cations, so they compare only between sites with like neighbours, and to about 0.03 electron. A positive imbalance makes Vzz more positive, but uneven p orbitals, which aren't counted, often outweigh it.", "The gradient at Ir1 and Ir2 is less sure than the known error says.", "At Zr1, Zr2, Zr3 and Zn, a coarser mesh of k-points may change the gradient by up to a quarter, or by 0.04 × 10²¹ V/m² where it is small."]}, "run_times": {"this_property": ["r²SCAN single point with electric field gradients (12 atoms, 960 k-points): 93 s on 4 vCPUs (Intel Xeon).", "r²SCAN single point with electric field gradients on a coarser k-mesh as a check (12 atoms, 480 k-points): 66 s on 4 vCPUs (Intel Xeon).", "r²SCAN single point (12 atoms, 480 k-points): 15 s on 16 vCPUs (Intel Xeon).", "Together these used 15 vCPU-minutes."]}}